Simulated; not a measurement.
{"formula": "SrCu4Bi", "space_group": "F-43m", "property": "relaxed structure and formation energy", "method": {"name": "r²SCAN", "program": "our DFT code", "known_error": "On alloys and other crystals with few anions or none in our tests, it missed measured formation enthalpies by 0.05 eV per atom and volumes by 1.5% on average. Its competing phases and elements may have used any of our builds. Put on one zero, their energies agreed within 0.13 meV per atom in nine of ten, but about one magnetic run in fifty ended in another state."}, "notes": ["A learned potential took the relaxation's first steps, and DFT finished it. No distortion of lower symmetry was looked for, except any that an order of spins or orbitals brings, so the crystal may be unstable against one.", "The values with spin–orbit coupling rest on a further run, with no atom moved. All the others leave it out. In our tests on six compounds, our DFT code and VASP differed by 0.01 eV per atom on average in the coupling's effect on the formation energy.", "The hull is built from a list of measured and predicted phases of these elements, in the same method. Most of those were relaxed by a learned potential and then loosely by DFT, which in a few left the potential's cell as it was.", "In our tests the cohesive energies of 22 transition metals missed by 0.4 eV per atom on average, and a compound carries its elements' errors in proportion.", "Without spin–orbit coupling, which lowers free atoms of Tl, Pb, Bi and Po, the cohesive energy is too high.", "The states at the Fermi level are averaged over about 0.1 eV.", "The formation energy is relative to fcc Sr (ferromagnetic in r²SCAN, unlike the real metal; the moments lower that metal by about 8 meV per Sr atom), fcc Cu and rhombohedral Bi.", "Our list of phases has no other structure of this formula, so none was compared."], "values": {"formation_energy_eV_per_atom": -0.017, "energy_above_hull_meV_per_atom": 323, "cohesive_energy_eV_per_atom": 3.29, "band_gap_eV": 0.0, "states_at_fermi_level_per_eV_per_atom": 0.25, "unenhanced_sommerfeld_coefficient_mJ_per_K2_per_mol_of_atoms": 0.59, "density_g_per_cm3": 8.6, "volume_Å3_per_atom": 17.73, "magnetic_order": "none", "formation_energy_with_spin_orbit_eV_per_atom": 0.002, "band_gap_with_spin_orbit_eV": 0.0, "states_at_fermi_level_with_spin_orbit_per_eV_per_atom": 0.3, "dimensions_of_bonding": 3, "is_polar": false, "nearest_neighbours_Å": {"Cu–Cu": 2.65, "Cu–Bi": 3.12, "Sr–Cu": 3.12}, "neighbours": {"Sr": "12 Cu at 3.12 Å and 4 Bi at 3.26 Å", "Cu": "6 Cu (3 at 2.65 and 3 at 2.67 Å), 3 Sr at 3.12 Å and 3 Bi at 3.12 Å [icosahedron]", "Bi": "12 Cu at 3.12 Å and 4 Sr at 3.26 Å"}, "lowest_mixture_of_other_formulas": [{"formula": "Cu", "share_of_atoms": 0.667}, {"formula": "SrBi", "space_group": "P-62m", "share_of_atoms": 0.333, "formation_energy_eV_per_atom": -1.019, "structure_is_by_analogy": true}], "energy_above_that_mixture_meV_per_atom": 323}, "structure": {"cell": {"a": 7.522}, "sites": [["Sr", "4a", 0, 0, 0], ["Cu", "16e", 0.6254, 0.6254, 0.6254], ["Bi", "4c", 0.25, 0.25, 0.25]], "relaxed_in": "r²SCAN", "before_relaxation": {"source": "a guess, made by putting other elements into a structure that a learned potential had relaxed, and scaling its cell", "space_group": "F-43m", "cell": {"a": 7.518}, "sites": [["Sr", "4a", 0, 0, 0], ["Cu", "16e", 0.6251, 0.6251, 0.6251], ["Bi", "4c", 0.25, 0.25, 0.25]]}}, "notes_on_the_results": {"notes": ["No lower state came from starting with parallel or opposed spins."]}, "run_times": {"relaxation_and_ground_state": ["The learned potential PET-MAD, first guess at the structure, which DFT may not use (6 atoms): 11 s on 4 vCPUs (AMD EPYC).", "Our DFT code, r²SCAN single point, 10 runs: from 5 s (6 atoms, 7×7×7 k-mesh, light settings) to 36 s (12 atoms, 256 k-points, spin-polarised, light settings) on 4 vCPUs (AMD EPYC), summing to 2.2 min.", "Our DFT code, r²SCAN relaxation (6 atoms, 7×7×7 k-mesh, 5 steps): 9 s on 4 vCPUs (AMD EPYC).", "Our DFT code, r²SCAN single point with band energies (6 atoms, 432 k-points, bands at 83 k-points): 17 s on 4 vCPUs (AMD EPYC).", "Our DFT code, r²SCAN single point with density of states (6 atoms, 6×6×6 k-mesh, 12×12×12 k-mesh for the density of states): 10 s on 4 vCPUs (AMD EPYC).", "Our DFT code, r²SCAN+SOC single point with density of states (6 atoms, 6×6×6 k-mesh, 12×12×12 k-mesh for the density of states): 11 s on 16 vCPUs (AMD EPYC).", "Together these used 15 vCPU-minutes."]}}